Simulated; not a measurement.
{"material": "amorphous SiO₂/largely crystalline HfO₂ with an oxide layer of 75% Na and 25% Ti", "family": "dipole layers between amorphous silica and largely crystalline hafnia", "design": {"dopant": "Ti", "codopant": "Na", "share": 75}, "added_cations_1e14_per_cm2": {"Na": 5.44, "Ti": 1.81}, "method": "Learned potentials made this structure. NEP89 quenched the two films, and PET-MAD relaxed them, and then, with every mass set to 25 u, melted the middle of the stack at 5000 K, held it at 3200 K for 4.5 ps, cooled it to 1400 K in 9 ps and then to 100 K, and relaxed it. r²SCAN at 500 eV (PAW, Γ point, dipole correction) then relaxed it for up to 12 steps, towards 0.12 eV/Å. Atoms tagged 0 stayed where the potentials put them, and those tagged 2 moved as one body. The undoped stacks' and crystalline oxides' values were calculated beforehand in the DFT code, with the same PAW files. A threshold shift is the vacuum step of a blank, which is the same stack with a layer of HfO₂, less this stack's.", "check_against_measurements": "This method missed its check: for six elements, differences between mean shifts were 0.32 V off, where 0.25 was allowed and predicting no change gives 0.44. That supports a large change's direction, and not its size. The other quantities are unchecked. No measured shift was compared for Na. Measured with Ti alone, in other stacks: about +0.25 V for 1 nm of its oxide (Maeng et al., Applied Physics Letters 96, 082905, 2010).", "limits": "There is no silicon channel, gate metal or fixed charge, and the layer was put at the interface by hand. The potentials have no explicit long-range electrostatics. PET-MAD's energies favour large dipoles more than r²SCAN's do, so it probably exaggerates differences between layers. The slab's free faces can set its gap. The melt's height is fixed by an assumed volume for each oxide, which the added thickness mostly repeats.", "note": "This is one small glass. Its step scatters from glass to glass by 0.6 to 1.2 V, depending on the layer, so only the mean of many is a prediction. A state's shares are as the DFT code divides it among the atoms, and another division would give other shares.", "zero_of_the_shifts": "The blank only adds HfO₂ to HfO₂, which should shift nothing, yet its vacuum step lies 0.26 ± 0.05 V from that of the stack with no layer, for an unknown cause. So the zero of these shifts is unsure by about that much, and those from the blank were mostly more negative than the measured ones.", "threshold_shift_of_all_cells_V": {"mean": -1.309, "standard_error": 0.075, "cells": 128, "mean_from_the_stack_with_no_layer": -1.045}, "r2SCAN": {"vacuum_step_hafnia_less_silica_eV": 0.285, "slab_gap_eV": 3.441, "highest_filled_state_shares": {"O": 0.93, "Si": 0.03, "Hf": 0.02, "Na": 0.01, "Ti": 0.0}, "lowest_empty_state_shares": {"O": 0.61, "Si": 0.2, "Hf": 0.01, "Na": 0.07, "Ti": 0.1}, "threshold_shift_V": -1.987, "largest_force_left_eV_per_angstrom": 0.06, "dopants": {"Na": {"effective_coordination_number": 4.08, "oxygen_bond_angstrom": 2.379, "share_of_its_oxygens_on_Si": 0.43, "share_of_its_oxygens_on_Hf": 0.7}, "Ti": {"effective_coordination_number": 3.8, "oxygen_bond_angstrom": 1.804, "share_of_its_oxygens_on_Si": 0.38, "share_of_its_oxygens_on_Hf": 0.5}}, "Si_O_Si_bridges": 43, "oxygens_on_one_Si": 10, "O_O_bonds": 0}, "structure_from_the_learned_potentials": {"cell_angstrom": [10.5, 10.5, 28.0], "elements": "O O O O O Si Si Si Si O Si Si O O O O O O O O Si Si O O Si Si O O O O Si O O Si Si O O Si O O Si Si Si Si O Si O O O O O O Si Si O O O Si O O O O O Si O O O O O Si O O Hf O Hf Hf Hf Hf O O O O O O O O O O O Hf O O O O O O O O O O O O O O Hf Hf Hf O O O O O Hf Hf Hf O O O O O Hf Hf Hf Hf Hf Hf O Hf O Hf Hf O O O O O Hf Hf O O Hf O O O O Na O Na Na Na O O O Ti O O Ti Na Na", "tags": "011010011110010011100101011000111100001111111011100001110000000000111001221111211121211221222121121212211212212121211212122122221122111121222112111111111111111", "positions_angstrom": [[1.5, 6.109, 8.568], [8.513, 3.908, 10.556], [8.544, 9.605, 11.991], [9.453, 1.032, 5.241], [0.758, 6.748, 15.701], [4.208, 8.184, 6.246], [9.647, 2.476, 6.036], [9.85, 6.645, 16.397], [0.488, 7.18, 11.675], [3.602, 9.374, 10.492], [7.19, 4.278, 9.587], [3.072, 6.487, 8.435], [7.533, 4.379, 7.938], [0.848, 3.522, 10.498], [8.498, 3.562, 5.623], [2.8, 2.696, 7.56], [2.032, 1.369, 9.749], [9.766, 5.372, 9.179], [4.948, 7.513, 11.601], [9.347, 2.106, 7.599], [7.524, 4.675, 6.351], [10.046, 4.499, 10.516], [7.769, 8.031, 7.68], [6.156, 3.09, 10.018], [6.704, 9.218, 7.71], [0.069, 6.715, 8.858], [9.507, 5.104, 17.03], [3.265, 4.152, 5.476], [8.193, 6.123, 5.967], [9.105, 8.671, 5.44], [2.096, 2.521, 10.886], [3.679, 2.928, 10.798], [9.232, 0.518, 9.786], [9.544, 0.172, 11.371], [9.963, 10.041, 5.753], [0.976, 9.902, 5.233], [5.645, 8.907, 6.525], [2.952, 1.328, 8.425], [5.425, 0.713, 10.975], [1.858, 2.017, 12.41], [5.001, 5.996, 10.936], [3.49, 8.312, 11.736], [0.712, 0.955, 12.93], [5.205, 2.348, 11.139], [2.11, 7.42, 11.733], [2.338, 2.895, 6.004], [0.618, 10.244, 11.778], [3.742, 6.253, 9.911], [10.456, 5.579, 11.703], [3.351, 7.867, 7.599], [0.69, 3.065, 5.872], [9.98, 10.101, 7.375], [4.397, 5.188, 6.114], [4.84, 10.218, 9.854], [5.938, 9.191, 9.191], [6.415, 5.679, 10.101], [5.934, 4.643, 5.911], [2.359, 10.478, 5.848], [3.961, 5.355, 7.682], [3.424, 9.337, 5.426], [2.252, 0.192, 7.48], [2.692, 1.472, 5.254], [4.458, 0.77, 8.689], [8.807, 7.499, 6.573], [10.143, 7.243, 7.436], [4.354, 6.725, 5.499], [0.021, 7.687, 10.164], [7.34, 4.1, 13.994], [5.512, 2.485, 12.702], [9.003, 0.622, 8.156], [7.481, 0.161, 7.727], [10.289, 7.775, 12.97], [3.922, 5.105, 22.338], [5.072, 3.354, 22.763], [8.096, 8.708, 18.585], [5.285, 3.368, 17.299], [8.688, 8.606, 13.968], [0.101, 0.194, 16.51], [10.322, 3.364, 22.767], [1.736, 4.521, 16.956], [6.788, 8.706, 17.083], [9.436, 7.501, 17.753], [2.63, 3.362, 22.714], [6.696, 3.386, 19.032], [5.393, 5.105, 20.949], [9.376, 1.984, 16.7], [6.718, 5.026, 17.042], [5.392, 8.607, 20.946], [10.319, 10.363, 22.762], [5.342, 10.347, 17.45], [7.877, 10.361, 22.712], [7.919, 8.611, 20.755], [5.393, 1.608, 20.944], [9.237, 10.358, 18.137], [2.628, 10.359, 22.709], [6.929, 6.827, 19.016], [4.277, 5.475, 17.556], [2.672, 1.614, 20.754], [1.398, 1.71, 17.069], [2.67, 8.612, 20.75], [9.691, 1.49, 12.44], [5.07, 10.358, 22.759], [5.067, 6.856, 22.762], [8.711, 7.017, 15.235], [5.66, 6.89, 17.138], [1.258, 10.364, 21.236], [2.772, 1.569, 18.614], [7.921, 5.11, 20.757], [10.318, 6.86, 22.763], [3.909, 10.383, 18.86], [7.876, 6.864, 22.712], [1.428, 10.446, 19.189], [6.511, 3.358, 21.237], [8.103, 1.6, 18.472], [1.261, 3.364, 21.238], [3.916, 3.32, 18.811], [4.286, 8.247, 17.734], [7.922, 1.613, 20.756], [6.783, 10.406, 19.082], [7.88, 3.361, 22.714], [2.669, 5.017, 18.622], [3.92, 8.607, 22.335], [9.17, 8.61, 22.34], [7.978, 4.97, 18.575], [6.507, 6.857, 21.238], [9.174, 5.11, 22.341], [2.626, 6.862, 22.705], [3.926, 1.607, 22.338], [1.805, 6.875, 19.047], [0.197, 3.373, 17.476], [6.509, 10.359, 21.237], [0.142, 8.612, 20.95], [1.386, 3.33, 19.164], [6.648, 1.632, 17.084], [9.209, 3.324, 18.891], [4.937, 9.998, 15.458], [9.174, 1.613, 22.341], [2.484, 8.782, 18.537], [0.144, 1.616, 20.95], [2.671, 5.107, 20.752], [1.256, 6.861, 21.234], [9.219, 9.984, 15.176], [4.166, 1.573, 17.054], [0.142, 5.112, 20.948], [4.791, 3.705, 15.3], [3.28, 1.455, 15.0], [4.963, 7.068, 15.228], [9.222, 5.244, 13.848], [1.597, 8.549, 14.622], [7.024, 8.343, 11.092], [6.741, 8.591, 13.594], [1.022, 0.612, 14.453], [3.582, 8.944, 13.218], [5.104, 8.643, 14.336], [1.515, 9.32, 16.834], [4.906, 5.064, 12.227], [5.669, 4.048, 13.709], [7.908, 1.843, 14.899], [2.872, 5.723, 15.516]]}, "structure_after_r2SCAN": {"cell_angstrom": [10.5, 10.5, 28.0], "elements": "O O O O O Si Si Si Si O Si Si O O O O O O O O Si Si O O Si Si O O O O Si O O Si Si O O Si O O Si Si Si Si O Si O O O O O O Si Si O O O Si O O O O O Si O O O O O Si O O Hf O Hf Hf Hf Hf O O O O O O O O O O O Hf O O O O O O O O O O O O O O Hf Hf Hf O O O O O Hf Hf Hf O O O O O Hf Hf Hf Hf Hf Hf O Hf O Hf Hf O O O O O Hf Hf O O Hf O O O O Na O Na Na Na O O O Ti O O Ti Na Na", "tags": "011010011110010011100101011000111100001111111011100001110000000000111001221111211121211221222121121212211212212121211212122122221122111121222112111111111111111", "positions_angstrom": [[1.5, 6.109, 8.568], [8.509, 3.942, 10.547], [8.542, 9.796, 11.908], [9.453, 1.032, 5.241], [0.698, 7.059, 15.41], [4.208, 8.184, 6.246], [9.647, 2.476, 6.036], [9.831, 6.95, 16.18], [0.445, 7.234, 11.634], [3.544, 9.351, 10.349], [7.19, 4.287, 9.578], [3.072, 6.487, 8.435], [7.533, 4.379, 7.938], [0.869, 3.6, 10.401], [8.498, 3.562, 5.623], [2.8, 2.696, 7.56], [2.024, 1.402, 9.734], [9.747, 5.399, 9.159], [4.922, 7.58, 11.554], [9.347, 2.106, 7.599], [7.524, 4.675, 6.351], [10.038, 4.536, 10.498], [7.769, 8.031, 7.68], [6.186, 3.066, 9.97], [6.704, 9.218, 7.71], [0.073, 6.725, 8.85], [9.505, 5.4, 16.742], [3.265, 4.152, 5.476], [8.193, 6.123, 5.967], [9.105, 8.671, 5.44], [2.124, 2.618, 10.801], [3.714, 2.976, 10.675], [9.269, 0.612, 9.749], [9.582, 0.323, 11.328], [9.963, 10.041, 5.753], [0.976, 9.902, 5.233], [5.645, 8.907, 6.525], [2.952, 1.328, 8.425], [5.376, 0.701, 10.97], [1.903, 2.184, 12.342], [5.006, 6.065, 10.886], [3.438, 8.358, 11.645], [0.748, 1.134, 12.848], [5.206, 2.353, 11.084], [2.076, 7.443, 11.706], [2.338, 2.895, 6.004], [0.648, 10.388, 11.736], [3.73, 6.289, 9.896], [10.451, 5.625, 11.674], [3.351, 7.867, 7.599], [0.69, 3.065, 5.872], [9.98, 10.101, 7.375], [4.397, 5.188, 6.114], [4.822, 10.206, 9.833], [5.939, 9.188, 9.182], [6.409, 5.699, 10.058], [5.934, 4.643, 5.911], [2.359, 10.478, 5.848], [3.961, 5.355, 7.682], [3.424, 9.337, 5.426], [2.252, 0.192, 7.48], [2.692, 1.472, 5.254], [4.458, 0.77, 8.689], [8.807, 7.499, 6.573], [10.143, 7.243, 7.436], [4.354, 6.725, 5.499], [0.009, 7.731, 10.114], [7.384, 4.218, 13.824], [5.504, 2.529, 12.64], [9.003, 0.622, 8.156], [7.481, 0.161, 7.727], [10.178, 7.898, 12.837], [3.906, 5.466, 22.026], [5.056, 3.715, 22.451], [8.067, 9.039, 18.306], [5.293, 3.709, 17.078], [8.65, 8.851, 13.871], [0.162, 0.464, 16.404], [10.306, 3.725, 22.455], [1.728, 4.852, 16.635], [6.799, 9.048, 16.766], [9.425, 7.782, 17.546], [2.614, 3.723, 22.402], [6.7, 3.734, 18.735], [5.376, 5.467, 20.637], [9.396, 2.265, 16.453], [6.724, 5.369, 16.756], [5.375, 8.968, 20.634], [10.302, 10.724, 22.45], [5.335, 10.684, 17.188], [7.861, 10.722, 22.4], [7.903, 8.972, 20.443], [5.377, 1.97, 20.632], [9.226, 10.672, 17.932], [2.611, 10.72, 22.397], [6.901, 7.179, 18.713], [4.275, 5.824, 17.281], [2.655, 1.975, 20.442], [1.431, 2.045, 16.77], [2.653, 8.974, 20.438], [9.739, 1.675, 12.334], [5.053, 10.719, 22.447], [5.051, 7.217, 22.45], [8.612, 7.268, 15.09], [5.667, 7.221, 16.873], [1.241, 10.725, 20.924], [2.779, 1.922, 18.33], [7.904, 5.471, 20.445], [10.302, 7.221, 22.451], [3.904, 10.73, 18.596], [7.859, 7.225, 22.4], [1.395, 10.802, 18.832], [6.495, 3.719, 20.925], [8.104, 1.942, 18.184], [1.245, 3.725, 20.926], [3.907, 3.682, 18.544], [4.318, 8.603, 17.473], [7.906, 1.974, 20.444], [6.766, 10.745, 18.779], [7.863, 3.722, 22.402], [2.647, 5.368, 18.308], [3.904, 8.968, 22.023], [9.154, 8.972, 22.028], [7.988, 5.316, 18.283], [6.491, 7.218, 20.926], [9.157, 5.471, 22.029], [2.61, 7.224, 22.393], [3.909, 1.968, 22.026], [1.801, 7.219, 18.736], [0.201, 3.689, 17.18], [6.492, 10.72, 20.925], [0.126, 8.974, 20.638], [1.377, 3.685, 18.853], [6.663, 1.969, 16.789], [9.203, 3.668, 18.597], [4.883, 10.363, 15.198], [9.158, 1.974, 22.029], [2.518, 9.109, 18.262], [0.127, 1.977, 20.639], [2.655, 5.469, 20.44], [1.24, 7.223, 20.922], [9.276, 10.22, 15.036], [4.19, 1.921, 16.813], [0.125, 5.473, 20.636], [4.749, 4.005, 15.089], [3.279, 1.759, 14.78], [4.918, 7.387, 14.986], [9.216, 5.434, 13.855], [1.555, 8.859, 14.398], [7.024, 8.46, 11.133], [6.713, 8.884, 13.428], [1.067, 0.809, 14.354], [3.514, 9.147, 13.035], [5.067, 8.965, 14.142], [1.568, 9.565, 16.553], [4.863, 5.115, 12.14], [5.702, 4.149, 13.564], [7.956, 2.0, 14.673], [2.899, 6.022, 15.192]]}, "run_times": ["melt and quench of 2 cells with the learned potential PET-MAD, 64 runs (159 atoms): 2,550 to 6,234 s each on 4 vCPUs (AMD EPYC, Intel Xeon).", "r²SCAN relaxation, 128 runs (159 atoms): 99 to 938 s each on 16 vCPUs (AMD EPYC, Intel Xeon).", "HSE06 single point, 4 runs (159 atoms): 542 to 815 s each on 16 vCPUs (AMD EPYC, Intel Xeon)."]}